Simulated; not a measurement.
{"material": "amorphous SiO₂/largely crystalline HfO₂ with an oxide layer of 50% Nb and 50% Tm", "family": "dipole layers between amorphous silica and largely crystalline hafnia", "design": {"dopant": "Tm", "codopant": "Nb", "share": 50}, "added_cations_1e14_per_cm2": {"Nb": 3.63, "Tm": 3.63}, "method": "Learned potentials made this structure. NEP89 quenched the two films, and PET-MAD relaxed them, and then, with every mass set to 25 u, melted the middle of the stack at 5000 K, held it at 3200 K for 4.5 ps, cooled it to 1400 K in 9 ps and then to 100 K, and relaxed it. r²SCAN in our DFT code at 500 eV (PAW, Γ point, dipole correction) then relaxed it for up to 12 steps, towards 0.12 eV/Å. Atoms tagged 0 stayed where the potentials put them, and those tagged 2 moved as one body. The undoped stacks' and crystalline oxides' values were calculated beforehand in our DFT code, with the same PAW files. A threshold shift is the vacuum step of a blank, which is the same stack with a layer of HfO₂, less this stack's. The learned potential is poor for open 4f shells, so it melted Lu in place of Tm, and only the DFT relaxation tells the two apart. There Tm is trivalent, with its 4f electrons held in the core, so their levels are left out of the gap.", "check_against_measurements": "This method missed its check: for six elements, differences between mean shifts were 0.32 V off, where 0.25 was allowed and predicting no change gives 0.44. That supports a large change's direction, and not its size. The other quantities are unchecked. No measured shift was compared for Nb. No measured shift was compared for Tm.", "limits": "There is no silicon channel, gate metal or fixed charge, and the layer was put at the interface by hand. The potentials have no explicit long-range electrostatics. PET-MAD's energies favour large dipoles more than r²SCAN's do, so it probably exaggerates differences between layers. The slab's free faces can set its gap. The melt's height is fixed by an assumed volume for each oxide, which the added thickness mostly repeats.", "note": "This is one small glass. Its step scatters from glass to glass by 0.6 to 1.2 V, depending on the layer, so only the mean of many is a prediction. A state's shares are as our DFT code divides it among the atoms, and another division would give other shares.", "caution": "Some of these results are doubtful; see the notes after them.", "zero_of_the_shifts": "The blank only adds HfO₂ to HfO₂, which should shift nothing, yet its vacuum step lies 0.26 ± 0.05 V from that of the stack with no layer, for an unknown cause. So the zero of these shifts is unsure by about that much, and those from the blank were mostly more negative than the measured ones. This layer's mean shift is negative from the blank and positive from the stack with no layer, so the calculation doesn't show which way it moves a threshold.", "threshold_shift_of_all_cells_V": {"mean": -0.153, "standard_error": 0.073, "cells": 128, "mean_from_the_stack_with_no_layer": 0.112}, "r2SCAN": {"vacuum_step_hafnia_less_silica_eV": -0.964, "slab_gap_eV": 3.419, "highest_filled_state_shares": {"O": 0.95, "Si": 0.0, "Hf": 0.05, "Tm": 0.0, "Nb": 0.0}, "lowest_empty_state_shares": {"O": 0.34, "Si": 0.0, "Hf": 0.04, "Tm": 0.01, "Nb": 0.61}, "threshold_shift_V": -0.644, "largest_force_left_eV_per_angstrom": 0.092, "dopants": {"Nb": {"effective_coordination_number": 4.53, "oxygen_bond_angstrom": 1.901, "share_of_its_oxygens_on_Si": 0.0, "share_of_its_oxygens_on_Hf": 0.78}, "Tm": {"effective_coordination_number": 5.49, "oxygen_bond_angstrom": 2.215, "share_of_its_oxygens_on_Si": 0.4, "share_of_its_oxygens_on_Hf": 0.65}}, "Si_O_Si_bridges": 44, "oxygens_on_one_Si": 8, "O_O_bonds": 0}, "structure_from_the_learned_potentials": {"cell_angstrom": [10.5, 10.5, 29.0], "elements": "O O O Si O Si O Si O O O Si Si O Si O Si O O Si O O O Si Si O O O Si Si O Si O Si O Si O Si O Si O O Si O Si O O O O Si O O O O O O O O O O Si O Si O Si O O O O O Si O Hf Hf O Hf O O O O O O Hf O Hf Hf O Hf O Hf O O O O O Hf Hf Hf O O Hf O Hf O O O O Hf Hf O O O Hf O O O Hf O O Hf O O O Hf O O O O O O Hf O Hf O O O Hf O O Hf O O Hf O O Tm Nb O Tm Tm O Nb O O O O Nb O O O Tm Nb O O O O O O", "tags": "111010011010001111101001000000111001010101100100101101010011110010001110222112122122121111221112111212121121212122121122212221212111212212121221111111111111111111111111", "positions_angstrom": [[2.438, 6.286, 9.901], [3.732, 0.266, 12.184], [4.584, 0.166, 9.701], [3.048, 6.274, 8.366], [5.54, 5.502, 9.411], [3.704, 4.766, 5.901], [3.866, 1.414, 7.411], [3.443, 10.107, 10.71], [5.261, 5.008, 14.237], [5.513, 8.206, 5.286], [6.564, 5.882, 11.726], [8.765, 9.824, 6.219], [5.03, 0.634, 8.228], [2.208, 0.648, 5.462], [2.224, 7.384, 11.118], [6.374, 8.006, 13.06], [5.612, 7.068, 8.925], [8.529, 8.037, 11.386], [8.277, 1.703, 9.786], [8.962, 6.721, 6.41], [4.874, 1.945, 13.961], [8.94, 5.704, 7.69], [10.147, 10.12, 5.374], [2.533, 4.025, 11.473], [7.987, 1.631, 8.205], [7.657, 6.452, 5.439], [0.04, 3.918, 8.847], [5.44, 9.821, 7.336], [5.764, 9.775, 5.729], [8.961, 4.293, 8.486], [3.409, 8.513, 10.957], [6.974, 7.508, 11.616], [0.514, 1.486, 8.787], [3.611, 1.467, 5.811], [2.461, 5.691, 5.298], [5.572, 4.866, 10.896], [8.666, 0.412, 7.408], [9.699, 1.456, 12.365], [1.766, 6.825, 7.544], [0.787, 10.405, 8.957], [6.324, 6.992, 7.483], [8.223, 4.317, 9.929], [4.784, 0.374, 13.427], [6.371, 1.542, 8.278], [6.106, 6.777, 5.878], [9.722, 10.337, 12.032], [8.414, 3.063, 7.556], [5.112, 5.533, 5.475], [2.016, 10.404, 10.023], [1.471, 6.856, 5.936], [6.278, 7.911, 10.15], [10.032, 9.576, 9.588], [4.819, 0.511, 5.134], [1.138, 4.836, 11.538], [8.879, 8.308, 6.815], [6.162, 3.328, 10.961], [3.632, 4.993, 7.521], [3.628, 3.132, 5.488], [2.598, 6.832, 12.612], [0.132, 2.235, 11.276], [9.863, 8.97, 11.103], [7.927, 6.046, 15.04], [1.202, 9.896, 5.881], [1.726, 8.403, 5.401], [7.71, 2.955, 10.655], [1.096, 9.805, 7.485], [4.09, 7.516, 8.564], [7.354, 10.024, 5.402], [8.268, 2.414, 12.067], [2.3, 3.032, 10.18], [0.722, 2.742, 9.803], [10.402, 6.494, 5.668], [4.072, 9.325, 23.432], [9.329, 9.32, 23.444], [5.219, 0.572, 23.866], [9.607, 9.133, 17.745], [0.24, 7.666, 16.733], [0.293, 2.32, 22.047], [2.498, 1.976, 15.479], [5.544, 5.824, 22.047], [5.215, 4.074, 23.861], [4.431, 8.879, 19.117], [4.068, 5.821, 23.431], [8.075, 2.32, 21.861], [2.459, 9.418, 19.597], [1.41, 0.572, 22.329], [9.47, 5.336, 18.955], [3.7, 3.479, 14.747], [8.353, 0.15, 18.356], [7.682, 5.959, 19.442], [0.296, 9.321, 22.049], [8.07, 5.823, 21.86], [2.019, 0.722, 20.256], [1.413, 3.912, 20.229], [6.932, 4.032, 20.096], [1.405, 7.57, 22.325], [5.518, 3.602, 18.39], [2.853, 2.559, 19.824], [6.136, 7.294, 20.113], [2.779, 0.576, 23.805], [1.865, 6.335, 16.571], [10.472, 7.566, 23.859], [4.249, 8.518, 16.913], [5.214, 7.572, 23.862], [3.557, 6.837, 17.89], [6.65, 0.456, 20.24], [8.033, 0.572, 23.822], [6.696, 9.238, 14.93], [4.069, 2.321, 23.434], [4.128, 4.568, 19.597], [2.818, 5.818, 21.842], [6.67, 5.429, 17.734], [1.406, 4.07, 22.327], [2.824, 9.332, 21.844], [4.856, 3.891, 16.505], [5.55, 9.325, 22.052], [7.947, 1.965, 19.717], [10.491, 0.313, 16.58], [2.775, 4.073, 23.8], [9.327, 2.317, 23.444], [0.29, 5.819, 22.044], [0.617, 9.284, 18.913], [8.03, 7.572, 23.817], [6.66, 4.072, 22.343], [10.472, 4.069, 23.861], [6.082, 9.42, 17.154], [2.822, 2.319, 21.843], [4.486, 2.021, 18.865], [2.776, 7.574, 23.794], [4.6, 9.752, 14.633], [6.588, 9.28, 19.085], [8.517, 8.634, 15.78], [9.324, 5.818, 23.443], [2.828, 10.07, 17.43], [8.029, 4.071, 23.817], [8.079, 9.329, 21.861], [3.942, 6.528, 19.897], [10.476, 0.569, 23.864], [2.208, 7.506, 20.216], [6.664, 0.573, 22.346], [1.698, 2.226, 18.149], [5.549, 2.322, 22.053], [6.659, 7.573, 22.344], [0.233, 5.526, 15.479], [5.596, 7.423, 15.676], [8.694, 1.706, 16.596], [9.54, 7.019, 15.228], [9.778, 2.418, 19.421], [4.262, 7.037, 14.016], [7.168, 1.968, 13.873], [2.776, 5.314, 15.009], [6.469, 5.061, 15.715], [7.359, 3.481, 15.419], [8.204, 7.952, 18.767], [9.535, 1.67, 13.941], [0.735, 8.064, 11.219], [1.724, 0.984, 16.816], [10.212, 7.217, 13.588], [1.668, 4.893, 17.857], [2.601, 3.514, 13.046], [1.147, 5.499, 13.481], [0.16, 3.931, 18.52], [4.048, 4.694, 11.385], [6.355, 0.113, 13.073], [2.913, 7.834, 15.553], [7.208, 2.539, 17.977], [10.069, 3.288, 16.91], [7.35, 0.568, 15.408]]}, "structure_after_r2SCAN": {"cell_angstrom": [10.5, 10.5, 29.0], "elements": "O O O Si O Si O Si O O O Si Si O Si O Si O O Si O O O Si Si O O O Si Si O Si O Si O Si O Si O Si O O Si O Si O O O O Si O O O O O O O O O O Si O Si O Si O O O O O Si O Hf Hf O Hf O O O O O O Hf O Hf Hf O Hf O Hf O O O O O Hf Hf Hf O O Hf O Hf O O O O Hf Hf O O O Hf O O O Hf O O Hf O O O Hf O O O O O O Hf O Hf O O O Hf O O Hf O O Hf O O Tm Nb O Tm Tm O Nb O O O O Nb O O O Tm Nb O O O O O O", "tags": "111010011010001111101001000000111001010101100100101101010011110010001110222112122122121111221112111212121121212122121122212221212111212212121221111111111111111111111111", "positions_angstrom": [[2.436, 6.254, 9.884], [3.696, 0.209, 12.174], [4.563, 0.138, 9.689], [3.048, 6.274, 8.366], [5.56, 5.467, 9.364], [3.704, 4.766, 5.901], [3.866, 1.414, 7.411], [3.421, 10.068, 10.696], [5.247, 4.825, 14.131], [5.513, 8.206, 5.286], [6.566, 5.83, 11.678], [8.765, 9.824, 6.219], [5.03, 0.634, 8.228], [2.208, 0.648, 5.462], [2.198, 7.346, 11.088], [6.369, 7.914, 13.024], [5.606, 7.043, 8.914], [8.516, 7.99, 11.326], [8.29, 1.686, 9.781], [8.962, 6.721, 6.41], [4.878, 1.829, 13.938], [8.94, 5.704, 7.69], [10.147, 10.12, 5.374], [2.579, 3.904, 11.371], [7.987, 1.631, 8.205], [7.657, 6.452, 5.439], [0.04, 3.918, 8.847], [5.44, 9.821, 7.336], [5.764, 9.775, 5.729], [8.961, 4.293, 8.486], [3.388, 8.47, 10.964], [6.972, 7.46, 11.579], [0.484, 1.474, 8.766], [3.611, 1.467, 5.811], [2.461, 5.691, 5.298], [5.589, 4.815, 10.84], [8.666, 0.412, 7.408], [9.721, 1.394, 12.339], [1.766, 6.825, 7.544], [0.767, 10.398, 8.949], [6.324, 6.992, 7.483], [8.238, 4.306, 9.938], [4.77, 0.264, 13.399], [6.371, 1.542, 8.278], [6.106, 6.777, 5.878], [9.72, 10.274, 12.005], [8.414, 3.063, 7.556], [5.112, 5.533, 5.475], [1.99, 10.363, 10.019], [1.471, 6.856, 5.936], [6.252, 7.882, 10.142], [10.009, 9.557, 9.554], [4.819, 0.511, 5.134], [1.152, 4.67, 11.393], [8.879, 8.308, 6.815], [6.181, 3.28, 10.934], [3.632, 4.993, 7.521], [3.628, 3.132, 5.488], [2.525, 6.713, 12.548], [0.166, 2.152, 11.25], [9.846, 8.927, 11.056], [7.905, 5.894, 14.964], [1.202, 9.896, 5.881], [1.726, 8.403, 5.401], [7.736, 2.935, 10.65], [1.096, 9.805, 7.485], [4.09, 7.516, 8.564], [7.354, 10.024, 5.402], [8.311, 2.4, 12.052], [2.346, 2.917, 10.082], [0.729, 2.726, 9.783], [10.402, 6.494, 5.668], [3.998, 9.142, 23.29], [9.255, 9.137, 23.302], [5.144, 0.388, 23.724], [9.584, 8.949, 17.639], [0.229, 7.514, 16.599], [0.218, 2.136, 21.906], [2.458, 1.805, 15.343], [5.47, 5.64, 21.905], [5.141, 3.891, 23.72], [4.417, 8.745, 18.973], [3.994, 5.638, 23.29], [8.001, 2.137, 21.719], [2.443, 9.251, 19.466], [1.336, 0.388, 22.188], [9.413, 5.154, 18.817], [3.667, 3.321, 14.682], [8.3, -0.06, 18.256], [7.636, 5.778, 19.33], [0.221, 9.138, 21.907], [7.996, 5.64, 21.719], [1.948, 0.54, 20.115], [1.315, 3.717, 20.082], [6.863, 3.834, 19.972], [1.33, 7.387, 22.184], [5.443, 3.412, 18.274], [2.775, 2.38, 19.683], [6.078, 7.114, 19.98], [2.704, 0.393, 23.663], [1.85, 6.195, 16.444], [10.398, 7.383, 23.718], [4.229, 8.374, 16.784], [5.14, 7.389, 23.721], [3.514, 6.693, 17.768], [6.579, 0.288, 20.104], [7.959, 0.389, 23.681], [6.699, 9.124, 14.885], [3.995, 2.138, 23.292], [4.058, 4.385, 19.487], [2.743, 5.635, 21.701], [6.612, 5.248, 17.641], [1.332, 3.886, 22.185], [2.749, 9.149, 21.702], [4.782, 3.772, 16.409], [5.476, 9.141, 21.911], [7.879, 1.793, 19.6], [10.451, 0.136, 16.479], [2.701, 3.89, 23.658], [9.252, 2.134, 23.302], [0.216, 5.636, 21.902], [0.597, 9.107, 18.785], [7.955, 7.389, 23.676], [6.586, 3.889, 22.201], [10.397, 3.885, 23.72], [6.076, 9.249, 17.016], [2.748, 2.136, 21.702], [4.39, 1.838, 18.7], [2.701, 7.39, 23.653], [4.597, 9.652, 14.609], [6.575, 9.11, 18.952], [8.514, 8.482, 15.67], [9.25, 5.635, 23.301], [2.79, 9.904, 17.288], [7.954, 3.888, 23.675], [8.004, 9.146, 21.72], [3.887, 6.338, 19.768], [10.402, 0.386, 23.722], [2.178, 7.338, 20.08], [6.59, 0.39, 22.205], [1.641, 2.056, 18.0], [5.475, 2.139, 21.912], [6.585, 7.39, 22.202], [0.203, 5.388, 15.357], [5.571, 7.229, 15.58], [8.695, 1.564, 16.564], [9.522, 6.871, 15.095], [9.684, 2.206, 19.11], [4.262, 6.844, 13.903], [7.153, 1.86, 13.812], [2.734, 5.164, 14.884], [6.43, 4.933, 15.632], [7.334, 3.35, 15.385], [8.171, 7.752, 18.64], [9.544, 1.581, 13.912], [0.711, 8.017, 11.156], [1.684, 0.805, 16.678], [10.167, 7.048, 13.444], [1.649, 4.741, 17.723], [2.638, 3.385, 12.928], [1.104, 5.307, 13.361], [0.127, 3.779, 18.345], [4.058, 4.642, 11.299], [6.327, 0.015, 12.995], [2.915, 7.671, 15.418], [7.095, 2.326, 17.87], [10.074, 3.187, 16.706], [7.379, 0.438, 15.323]]}, "notes_on_the_results": {"known_limit": "Where our DFT code holds a lanthanide's 4f shell in the core, it uses pslibrary's PAW files with an added f projector. That projector was set by agreement with VASP, so a repeat in VASP isn't wholly independent. "}, "run_times": ["melt and quench of 2 cells with the learned potential PET-MAD, 64 runs (168 atoms): 2,195 to 6,364 s each on 4 vCPUs (AMD EPYC, Intel Xeon).", "r²SCAN relaxation in our DFT code, 128 runs (168 atoms): 156 to 834 s each on 16 vCPUs (AMD EPYC, Intel Xeon).", "HSE06 single point in our DFT code, 4 runs (168 atoms): 662 to 961 s each on 16 vCPUs (AMD EPYC)."]}